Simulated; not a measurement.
{"formula": "CsGdFeO3", "space_group": "P2_1/m", "property": "electric field gradients and quadrupole couplings", "method": {"name": "r²SCAN+U (U = 2.5 eV on Fe)", "program": "dft", "known_error": "In our tests on 74 crystals, none a known magnet or with a U, 83 quadrupole couplings lay typically 10% from the measured ones, but small ones can be far off, and in four salts with nearly degenerate d orbitals Fe's Mössbauer splittings were mostly 1.6 to 3 times too large."}, "notes": ["The gradients are for atoms at rest. Vzz is the tensor's principal value of largest size. A coupling is the size of eQVzz/h, for the isotope's tabulated quadrupole moment Q (Stone, IAEA, INDC(NDS)-0833, 2021). A site's number counts its element's sites in the structure's order.", "Spin–orbit coupling is left out, which can move the gradients at and beside Gd. In our tests it moved some heavy elements' by next to nothing, and Bi's in Bi₂Se₃ by over half.", "The gradient at Gd is less sure than the known error says: in our tests on three metals, Gd's was 0.4 to 1.6 times the measured one.", "The gradients are those of the magnetic state, whose order, uneven filling of the orbitals or slight distortion can give a site a gradient or an asymmetry that the structure's symmetry forbids. Where it makes a site's atoms differ, the largest is given. An NQR line leaves out the hyperfine field of that order, which would split it.", "The remaining notes are on the crystal's structure and ground state.", "In our tests on oxides, the gap in r²SCAN with a U missed measured ones by 0.5 eV on average, and was about as often too wide as too narrow.", "r²SCAN+U can choose the wrong magnetic order, or give one to a crystal that really has none.", "With a U, an order of the d orbitals can distort a crystal far more than it really does."], "caution": "Some of these results are doubtful; see the notes after them.", "values": {"sites": {"Cs": {"Vzz_1e21_V_per_m2": 7.18, "asymmetry": 0.53, "isotope": "133Cs", "quadrupole_coupling_size_MHz": 0.596, "highest_NQR_line_MHz": 0.124}, "Gd": {"Vzz_1e21_V_per_m2": -19.0, "asymmetry": 0.99, "isotope": "155Gd", "quadrupole_coupling_size_MHz": 584, "highest_NQR_line_MHz": 336}, "Fe": {"Vzz_1e21_V_per_m2": 23.9, "asymmetry": 0.33}, "O1": {"Vzz_1e21_V_per_m2": 4.3, "asymmetry": 0.63, "Vzz_axis": "along a", "isotope": "17O", "quadrupole_coupling_size_MHz": 2.66, "highest_NQR_line_MHz": 0.749}, "O2": {"Vzz_1e21_V_per_m2": 4.11, "asymmetry": 0.41, "Vzz_axis": "towards a neighbouring Fe", "isotope": "17O", "quadrupole_coupling_size_MHz": 2.54, "highest_NQR_line_MHz": 0.739}}}, "structure": {"cell": {"a": 3.614, "b": 9.332, "c": 6.95, "beta": 104.91}, "sites": [["Cs", "2e", 0.2598, 0.25, 0.5253], ["Gd", "2a", 0, 0, 0], ["Fe", "2e", 0.5353, 0.25, 0.0627], ["O", "2e", 0.949, 0.25, 0.9158], ["O", "4f", 0.4036, 0.5643, 0.7996]], "relaxed_in": "r²SCAN+U (U = 2.5 eV on Fe)", "starting_structure": "a calculated one from the Open Quantum Materials Database"}, "ground_state": {"method": "r²SCAN+U", "program": "dft", "energy_above_hull_meV_per_atom": 163, "magnetic_order": "antiferromagnetic", "kind_of_order_is_decided_in_this_method": false}, "notes_on_the_results": {"notes": ["By Löwdin's projections, O1's p orbital along the axis of Vzz holds 1.66 electrons, and the two across it 1.71 each on average; O2's p orbital along the axis of Vzz holds 1.64 electrons, and the two across it 1.70 each on average. These counts move charge from anions to cations, so they compare only between sites with like neighbours, and to about 0.03 electron. In our tests an imbalance of under 0.2 electron followed the gradient poorly.", "Where the asymmetry is near 1, Vzz's sign and axis say little.", "The remaining notes are on the crystal's structure and ground state.", "The crystal's structure is within 0.1 Å of space group Cmcm.", "The crystal's relaxation began in space group Cmcm with 12 atoms in the primitive cell, and didn't keep that symmetry.", "Started from a learned potential's guess instead, DFT relaxes the crystal into another form, with space group Cmcm and 19.03 Å³ per atom, which is 55 meV per atom lower, and which the energy above the hull doesn't count.", "In rougher runs, whose k-points may differ, another magnetic order lies only 2.8 meV per Gd or Fe atom above the one that is given, and has a gap in r²SCAN+U that is about 0.9 eV narrower.", "The electrons with a U may settle in several states, and this is the lowest that a search found in this cell."]}, "run_times": {"this_property": ["r²SCAN+U single point with electric field gradients (24 atoms, 90 k-points, spin-polarised): 43 s on 16 vCPUs (Intel Xeon).", "r²SCAN+U single point (24 atoms, 90 k-points, spin-polarised): 53 s on 16 vCPUs (Intel Xeon).", "Together these used 26 vCPU-minutes."]}}